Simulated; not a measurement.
{"formula": "Ga3BN4", "space_group": "Cm", "property": "orbital make-up of the electronic states", "method": {"name": "r²SCAN, with Löwdin's projections of the states", "program": "our DFT code", "known_error": "In our tests on 61 crystals, our DFT code and VASP agreed within 0.05 eV on a centre and 1 point on a share nine times in ten, but another choice of orbitals often changes a share by 10 to 60% of itself, and typically moves a centre by 0.1 eV, or by 0.3 for an early metal's d and 0.7 for a metal's p."}, "notes": ["Our DFT code projects the states on free atoms' orbitals, made orthogonal by Löwdin's method, and our own script averages over energy, so counts and shares are approximate.", "A shell's centre is the mean energy of the middle 80% of its filled states, over all its element's atoms, and its marks are the means around their 10% and 90% points. Its count includes its share of the bonds, so a formally empty shell has one too.", "What a shell has below the lowest energy that is counted, as in the 2s bands of N, O and F, is left out, so its count can be short.", "Energies are from the valence-band top, and states are counted down to −12 eV, or −17 for Ga 4s. A shell may have gaps between its marks, so its centre is a mean and needn't be a level. Weight in a distant band can pull a mark far out, and the centre too.", "The shares of the highest filled and the lowest empty state are means over any states that are degenerate with them. Those within 0.3 eV can differ, since a flatter band nearby can outweigh that state.", "The remaining notes are on the crystal's structure and ground state.", "The gap in r²SCAN is typically 20 to 30% too narrow, by our tests."], "caution": "Some of these results are doubtful; see the notes after them.", "values": {"filled_shells": {"Ga 4s": {"electrons_per_atom": 0.7, "centre_eV": -7.09, "lower_mark_eV": -15.4, "upper_mark_eV": -3.2}, "Ga 4p": {"electrons_per_atom": 0.9, "centre_eV": -3.61, "lower_mark_eV": -6.8, "upper_mark_eV": -1.4}, "B 2p": {"electrons_per_atom": 1.3, "centre_eV": -4.43, "lower_mark_eV": -6.9, "upper_mark_eV": -2.4}, "N 2p": {"electrons_per_atom": 4.2, "centre_eV": -3.38, "lower_mark_eV": -6.8, "upper_mark_eV": -1.0}}, "shares_within_0.3_eV_of_the_valence_band_top_percent": {"N 2p": 93, "Ga 4p": 3, "the rest": 4}, "shares_within_0.3_eV_of_the_conduction_band_bottom_percent": {"Ga 4s": 29, "N 2p": 12, "Ga 4p": 11, "B 2p": 1, "the rest": 48}, "shares_of_the_highest_filled_state_percent": {"N 2p": 95, "Ga 4p": 1, "the rest": 4}, "shares_of_the_lowest_empty_state_percent": {"Ga 4s": 34, "Ga 4p": 7, "N 2p": 7, "B 2p": 1, "the rest": 51}}, "structure": {"cell": {"a": 11.122, "b": 3.045, "c": 5.264, "beta": 117}, "sites": [["Ga", "2a", 0, 0, 0], ["Ga", "2a", 0.2404, 0, 0.5795], ["Ga", "2a", 0.4822, 0, 0.4809], ["B", "2a", 0.7351, 0, 0.0501], ["N", "2a", 0.0517, 0, 0.3894], ["N", "2a", 0.2871, 0, 0.256], ["N", "2a", 0.5748, 0, 0.8993], ["N", "2a", 0.8011, 0, 0.8373]], "relaxed_in": "r²SCAN", "starting_structure": "an ordered model of a disordered alloy, made by putting other elements into a structure from the Materials Project or the Crystallography Open Database and relaxing it with the learned potential PET-OMat"}, "ground_state": {"method": "r²SCAN", "program": "our DFT code", "energy_above_hull_meV_per_atom": 271, "magnetic_order": "none"}, "notes_on_the_results": {"notes": ["The rest of the states lies in shells that aren't named, such as most elements' outer s, or in no orbital, as between the atoms. At the conduction-band bottom it is so large that the named shells are a poor description.", "The remaining notes are on the crystal's structure and ground state.", "Another structure of this formula, one from the Materials Project in space group P-43m, lies 45 meV per atom below the crystal."]}, "run_times": {"this_property": ["Our DFT code, r²SCAN single point with density of states (8 atoms, 486 k-points, 4,332-point k-mesh for the density of states): 31 s on 16 vCPUs (AMD EPYC)."]}}